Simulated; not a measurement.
{"formula": "K2AcNp3O12", "space_group": "R-3m", "property": "magnetic ground state among collinear orders", "method": {"name": "r²SCAN", "program": "dft", "known_error": "On compounds of Ce, Yb and the actinides in our tests, it told rightly whether a magnet has a net moment or is an antiferromagnet in 29 of 41, and gave moments to 30 of 43 that have no magnetic order."}, "notes": ["The moments are spins alone, and a site's is that within a sphere whose radius is about 0.4 of its atom's shortest bond.", "A label such as O1 counts that element's sites, in the structure's order.", "The values with spin–orbit coupling rest on a further run, with no atom moved and the spins started along c. All the others leave it out.", "The polarisation is averaged over about 0.1 eV.", "A partly filled 5f shell has several states in r²SCAN, and a calculation can end in one that is up to 0.1 eV per atom above the lowest, with another gap and another ranking of the magnetic orders.", "The moments on neptunium are the spins alone, without the orbital moment, which opposes the spin and is usually as large or larger. The real moments on neptunium, and their order, may be quite different, or they may vanish.", "r²SCAN can give a metal moments that are too large, or that the real one lacks, and can choose the wrong order."], "caution": "Some of these results are doubtful; see the notes after them.", "values": {"magnetic_order": "ferromagnetic", "kind_of_order_is_decided_in_this_method": false, "net_moment_μB_per_formula_unit": 2.0, "magnetisation_T": 0.075, "site_moments_μB": {"Np": 0.59, "O1": -0.04}, "spin_polarisation_at_fermi_level_percent": 100, "whole_band_gap_of_the_insulating_spin_eV": 2.02, "with_spin_orbit": {"sizes_of_spin_moments_μB": {"Np": 0.55}, "net_spin_moment_μB_per_formula_unit": 1.88}, "without_it_on_the_same_k_points": {"sizes_of_spin_moments_μB": {"Np": 0.59}, "net_spin_moment_μB_per_formula_unit": 2.0}, "list_of_orders": [{"order": "parallel spins", "energy_meV_per_magnetic_atom": 0}, {"order": "spins opposed in none of the Np–Np pairs at 4.05 Å, all at 5.96 Å and none at 7.02 Å", "energy_meV_per_magnetic_atom": 0.0}, {"order": "spins opposed in 2/3 of the Np–Np pairs at 4.05 Å, 2/3 at 5.96 Å and 2/3 at 7.02 Å", "energy_meV_per_magnetic_atom": 0.4}, {"order": "spins opposed in 2/3 of the Np–Np pairs at 4.05 Å, 1/3 at 5.96 Å and 2/3 at 7.02 Å", "energy_meV_per_magnetic_atom": 0.4}]}, "structure": {"cell": {"a": 8.106, "c": 16.437}, "sites": [["K", "6c", 0, 0, 0.3846], ["Ac", "3a", 0, 0, 0], ["Np", "9d", 0.5, 0, 0.5], ["O", "18h", 0.1196, 0.8804, 0.137], ["O", "18h", 0.1444, 0.8556, 0.7221]], "relaxed_in": "r²SCAN", "starting_structure": "a calculated one from the Alexandria database"}, "ground_state": {"method": "r²SCAN", "program": "dft", "energy_above_hull_meV_per_atom": 41}, "notes_on_the_results": {"notes": ["By their coarse meshes of k-points, the list's energies can be several meV off.", "The magnetic order is undecided, since the lowest states are too close to rank with confidence. One of them has opposed spins and no net moment, and the values are for another. The pairs that O bridges at over 140° are Np–O–Np at 4.05 Å (142°).", "This is the lowest state found from six collinear starts. The list's distances and energies, per Np, are from rougher runs with fewer k-points, on the structure relaxed from parallel spins. With the full k-points, and relaxed only where that promised a gain, the best other state lies within 0.1 meV per Np of it. The list leaves out further states, from +0.4 up.", "The ground state's Fermi level lies about 0.1 eV above a gap of about 0.7 eV, with 2 electrons between them for every 18 atoms, and less than 0.1 eV below a gap of about 1.2 eV, with 1 hole between them for every 18 atoms. It is a half-metal, with its gap in the minority spin. r²SCAN puts the filled 5f levels of neptunium too high and the empty ones too low, which can close a gap, and then makes its magnetic order and spin polarisation unreliable. Such salts are usually insulators, so the real crystal may well have a gap."]}}